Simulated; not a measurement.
{"material": "amorphous Ti₃₈Zr₂₈Y₂₁Lu₁₃ oxide", "nominal_atomic_percent": {"Lu": 4.59, "O": 64.66, "Ti": 13.43, "Y": 7.42, "Zr": 9.89}, "how_its_cells_were_made": "The learned potential PET-MAD-S 1.6 cooled 6 melts of about 100 atoms (starting temperature 3700 to 4500 K) at 81 to 98 K/ps, with its pressure corrected to DFT's, to 45% of their starting temperature, and then to 300 K in a few ps. VASP, in r²SCAN+rVV10 without spin, then relaxed each glass's atoms and volume at 0 K. Springs kept the hot anions from pairing. So fast a quench leaves more disorder than a real glass has, and the composition may really crystallise or unmix.", "cells": 6, "density": {"method": "The volume that VASP's r²SCAN+rVV10 gave after the learned potential's quench.", "known_error": "It was 4% from the measured density (root mean square) in 45 oxide glasses and dense films.", "g_per_cm3": 5.49}, "thermal_conductivity": {"method": "Calculated by the harmonic theory of Allen and Feldman, in r²SCAN+rVV10 without spin, by our plane-wave PAW DFT code. That relaxed each cell's atoms again at its volume, to 0.003 eV/Å, and found its force constants by perturbation theory, at 500 eV and Γ. They were interpolated to 4×4×4 wavevectors, with the long-ranged forces of the Born charges. A mode's diffusivity sums its couplings to the others by the heat flux, and we gave that sum's delta function a Gaussian's standard deviation of 1.1 to 1.2 meV, which is four spacings of the lower half of the modes. The modes have Bose–Einstein statistics, and the structure is frozen at every temperature. Anharmonicity, the long free paths of sound waves, any electrons' heat and a film's interfaces are left out.", "known_error": "It usually reads low, and it failed its check on films. For about 55 bulk oxide glasses at room temperature, it gave a median 0.8 of the measured value, and 0.65 to 1.1 for eight in ten. About a quarter of those were measured as diffusivities, which we multiplied by our own heat capacities. For 19 oxide and nitride films the median was 0.8 too, but that range was 0.5 to 1.6, and it predicted the changes between one laboratory's films no better than assuming none. In–Zn and In–Ga–Zn oxides read 0.45 to 0.75, and no oxide of Hf or Zr could be checked. Other temperatures are nearly unchecked, and the cold values can be much lower still, as Si₃N₄'s was at 100 K.", "numerical_tests": "In tests on three to fourteen oxide cells each, other k-points, a higher cutoff or HSE06 moved the value at 300 K by under 2%. Twice the atoms moved Al₂O₃'s by 2%, and SiO₂'s by −1 ± 8%. VASP's force constants, with our own sum, agreed within 3% in two cells.", "at_300_k_w_per_m_k": 0.975, "its_standard_error_over_the_cells": 0.02, "by_cell_at_300_k_w_per_m_k": {"1": 0.931, "2": 1.05, "3": 0.981, "4": 0.985, "5": 0.946, "6": 0.96}, "thermal_diffusivity_at_300_k_mm2_per_s": 0.381, "by_temperature_w_per_m_k": {"100 K": 0.457, "150 K": 0.655, "200 K": 0.8, "250 K": 0.902, "300 K": 0.975, "400 K": 1.07, "500 K": 1.12, "600 K": 1.14}}, "minimum_thermal_conductivity": {"method": "Cahill and Pohl's formula, for comparison, with the speeds of sound from Voigt's averages of VASP's r²SCAN+rVV10 elastic constants. For those a learned potential proposed how the ions follow a strain.", "known_error": "For about 75 oxides and nitrides, the value at 300 K was a median 1.0 times the measured one, and 0.7 to 1.6 for eight in ten. Such cells' Young's moduli average about a fifth under the measured ones, so the speeds are probably a tenth low.", "longitudinal_and_transverse_speeds_km_per_s": [5.85, 2.98], "at_300_k_w_per_m_k": 1.1, "at_high_temperature_w_per_m_k": 1.2}, "thermodynamics": {"method": "Our harmonic sums over the same r²SCAN+rVV10 modes of our DFT code, at constant volume.", "known_error": "They weren't checked against measurements. They leave out anharmonicity, expansion, the glass transition and the configurational entropy.", "heat_capacity_j_per_g_k": {"100 K": 0.182, "150 K": 0.285, "200 K": 0.365, "250 K": 0.424, "300 K": 0.466, "400 K": 0.52, "500 K": 0.551, "600 K": 0.569}, "vibrational_entropy_at_300_k_j_per_k_and_mole_of_atoms": 19.0, "zero_point_energy_mev_per_atom": 68.5}, "vibrations": {"method": "Our sums over the same harmonic r²SCAN+rVV10 modes and Allen–Feldman diffusivities of our DFT code, with the cells pooled. A participation ratio is 1 where all atoms share a mode's energy equally.", "known_error": "They weren't checked against measurements. In four cells of various glasses, VASP's wavenumbers agreed within about 5 cm⁻¹ (root mean square). So small a cell describes the lowest band poorly, and overstates a localised mode's participation ratio.", "columns": ["per cent of the modes", "their mean diffusivity in mm²/s", "per cent of the conductivity at 300 K", "their mean participation ratio at Γ", "per cent of the infrared intensity at Γ, by the Born charges of every cell"], "by_wavenumber_per_cm": {"0 to 50": [1.2, 1.081, 4.4, 0.17, 0.1], "50 to 100": [6.0, 0.556, 11.4, 0.22, 1.0], "100 to 150": [8.6, 0.462, 13.4, 0.28, 1.9], "150 to 200": [9.0, 0.433, 12.8, 0.37, 3.9], "200 to 250": [8.8, 0.382, 10.6, 0.42, 7.9], "250 to 300": [8.6, 0.349, 9.0, 0.45, 10.1], "300 to 350": [8.6, 0.33, 8.1, 0.44, 11.1], "350 to 400": [8.0, 0.326, 7.0, 0.41, 13.8], "400 to 450": [7.5, 0.309, 5.8, 0.39, 9.6], "450 to 500": [7.4, 0.29, 4.9, 0.35, 10.4], "500 to 550": [6.0, 0.281, 3.6, 0.32, 6.8], "550 to 600": [5.1, 0.286, 2.8, 0.3, 8.2], "600 to 650": [4.0, 0.317, 2.2, 0.31, 5.7], "650 to 700": [3.1, 0.32, 1.6, 0.32, 3.7], "700 to 750": [3.1, 0.263, 1.1, 0.24, 2.7], "750 to 800": [2.7, 0.26, 0.9, 0.19, 1.8], "800 to 850": [1.8, 0.178, 0.3, 0.11, 1.1], "850 to 900": [0.3, 0.066, 0.0, 0.04, 0.2]}}, "dielectric_response": {"method": "Perturbation theory in r²SCAN+rVV10 by our DFT code, on a shifted 2×2×2 mesh, with the ions' part from the harmonic modes at Γ. One soft mode can dominate that part in a cell, so these are medians over every cell.", "known_error": "These weren't themselves checked against measurements. In 356 oxide cells both constants were a median 2% above those of a method in VASP, whose static constant erred by about 25% against measured oxides. That one was 1.6 to 1.8 times too high for five of nine films with much La or Zr, and only 0.4 to 0.6 of the four highest measured constants, those of Nb₂O₅, SrTa₂O₆, LaLuO₃ and a bismuth borate.", "electronic_dielectric_constant": 4.72, "static_dielectric_constant": 23.3, "mean_born_charges_e": {"Lu": 3.93, "O": -2.53, "Ti": 4.79, "Y": 4.06, "Zr": 5.15}}, "run_times": ["r²SCAN+rVV10 relaxation, perturbation theory with a field and Allen–Feldman sums in our DFT code, 6 runs (99 to 102 atoms): 573 to 696 s each on 16 vCPUs (AMD EPYC)."]}